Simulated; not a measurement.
{"material": "amorphous SiO₂/largely crystalline HfO₂ with an oxide layer of 50% Ca and 50% Ga", "family": "dipole layers between amorphous silica and largely crystalline hafnia", "design": {"dopant": "Ca", "codopant": "Ga", "share": 50}, "added_cations_1e14_per_cm2": {"Ca": 3.63, "Ga": 3.63}, "method": "Learned potentials made this structure. NEP89 quenched the two films, and PET-MAD relaxed them, and then, with every mass set to 25 u, melted the middle of the stack at 5000 K, held it at 3200 K for 4.5 ps, cooled it to 1400 K in 9 ps and then to 100 K, and relaxed it. r²SCAN at 500 eV (PAW, Γ point, dipole correction) then relaxed it for up to 12 steps, towards 0.12 eV/Å. Atoms tagged 0 stayed where the potentials put them, and those tagged 2 moved as one body. The undoped stacks' and crystalline oxides' values were calculated beforehand in the DFT code, with the same PAW files. A threshold shift is the vacuum step of a blank, which is the same stack with a layer of HfO₂, less this stack's.", "check_against_measurements": "This method missed its check: for six elements, differences between mean shifts were 0.32 V off, where 0.25 was allowed and predicting no change gives 0.44. That supports a large change's direction, and not its size. The other quantities are unchecked. No measured shift was compared for Ca. No measured shift was compared for Ga.", "limits": "There is no silicon channel, gate metal or fixed charge, and the layer was put at the interface by hand. The potentials have no explicit long-range electrostatics. PET-MAD's energies favour large dipoles more than r²SCAN's do, so it probably exaggerates differences between layers. The slab's free faces can set its gap. The melt's height is fixed by an assumed volume for each oxide, which the added thickness mostly repeats.", "note": "This is one small glass. Its step scatters from glass to glass by 0.6 to 1.2 V, depending on the layer, so only the mean of many is a prediction. A state's shares are as the DFT code divides it among the atoms, and another division would give other shares.", "zero_of_the_shifts": "The blank only adds HfO₂ to HfO₂, which should shift nothing, yet its vacuum step lies 0.26 ± 0.05 V from that of the stack with no layer, for an unknown cause. So the zero of these shifts is unsure by about that much, and those from the blank were mostly more negative than the measured ones.", "threshold_shift_of_all_cells_V": {"mean": -0.454, "standard_error": 0.081, "cells": 127, "mean_from_the_stack_with_no_layer": -0.193}, "r2SCAN": {"vacuum_step_hafnia_less_silica_eV": -0.164, "slab_gap_eV": 3.774, "highest_filled_state_shares": {"O": 0.95, "Si": 0.05, "Hf": 0.0, "Ca": 0.01, "Ga": 0.0}, "lowest_empty_state_shares": {"O": 0.57, "Si": 0.09, "Hf": 0.13, "Ca": 0.06, "Ga": 0.15}, "threshold_shift_V": -0.29, "largest_force_left_eV_per_angstrom": 0.11, "dopants": {"Ca": {"effective_coordination_number": 4.31, "oxygen_bond_angstrom": 2.308, "share_of_its_oxygens_on_Si": 0.72, "share_of_its_oxygens_on_Hf": 0.33}, "Ga": {"effective_coordination_number": 3.87, "oxygen_bond_angstrom": 1.845, "share_of_its_oxygens_on_Si": 0.6, "share_of_its_oxygens_on_Hf": 0.33}}, "Si_O_Si_bridges": 39, "oxygens_on_one_Si": 18, "O_O_bonds": 0}, "structure_from_the_learned_potentials": {"cell_angstrom": [10.5, 10.5, 29.0], "elements": "O O Si Si Si O O O Si O O Si O O Si O Si O Si Si O O O O O Si O Si O O O O Si O Si Si O O Si O O O O Si O O O O O O Si O O Si O O O O O O Si O Si O Si Si O O O Si Si O O O O O O O Hf O O Hf O Hf O Hf Hf O Hf O Hf Hf O O Hf O O O Hf O O O O O O Hf O O Hf O O Hf O O Hf O Hf O Hf O Hf Hf Hf O Hf O Hf O O O Hf O O O O O O O O O Hf O O Hf Ca Ga O O O Ga O Ca Ga O Ca O O Ca O O O Ga", "tags": "111000111001100110111010000111100000001000100111101011110011111010111000221111211121221112211211222122211221112111112111122122111212121122111112111111111111111111", "positions_angstrom": [[5.749, 0.667, 11.344], [9.633, 0.563, 10.94], [0.818, 5.628, 13.377], [5.177, 0.056, 7.108], [10.236, 8.836, 7.494], [8.065, 0.122, 8.808], [6.956, 5.151, 13.102], [1.17, 9.665, 11.561], [7.031, 3.884, 11.82], [1.141, 4.42, 7.888], [4.697, 5.555, 5.928], [1.623, 2.736, 12.208], [5.794, 5.883, 15.357], [2.021, 5.082, 5.523], [1.091, 3.98, 6.322], [1.501, 6.996, 12.968], [6.225, 1.1, 12.873], [6.965, 6.523, 7.071], [8.992, 9.958, 9.961], [4.89, 4.901, 9.759], [1.187, 6.419, 9.619], [5.476, 10.496, 8.671], [8.246, 6.78, 9.455], [4.266, 1.364, 6.709], [8.49, 2.088, 7.079], [3.159, 6.142, 6.054], [2.283, 10.496, 5.738], [4.872, 0.68, 10.019], [1.301, 4.303, 12.523], [3.034, 2.27, 12.772], [5.102, 6.444, 10.24], [9.384, 10.019, 6.698], [2.674, 8.983, 6.252], [4.204, 9.258, 6.829], [2.622, 1.268, 6.722], [8.585, 3.684, 6.735], [8.774, 4.814, 7.915], [2.877, 6.382, 7.641], [2.713, 1.557, 9.721], [6.706, 0.15, 6.502], [2.934, 7.616, 5.37], [1.292, 8.655, 7.083], [10.108, 9.904, 13.53], [8.154, 0.487, 7.23], [1.854, 2.555, 6.143], [8.268, 8.977, 11.026], [3.265, 4.696, 9.562], [4.774, 3.938, 13.906], [5.637, 4.062, 10.953], [9.471, 7.399, 7.302], [5.448, 5.36, 13.888], [7.084, 4.106, 6.144], [6.985, 6.374, 18.176], [0.095, 0.201, 12.224], [4.241, 2.152, 9.582], [5.942, 8.333, 11.893], [10.009, 3.853, 5.889], [5.543, 4.683, 8.292], [3.406, 8.041, 11.294], [8.345, 4.007, 11.024], [7.366, 8.852, 12.359], [4.623, 6.381, 12.941], [5.596, 9.778, 17.404], [2.164, 1.002, 8.281], [4.771, 7.265, 11.586], [2.068, 5.464, 8.704], [1.67, 2.426, 10.566], [3.328, 0.107, 10.299], [6.965, 2.509, 12.692], [8.352, 6.4, 7.934], [6.032, 5.204, 6.818], [10.206, 9.215, 9.075], [9.29, 3.231, 21.986], [1.784, 10.092, 21.367], [9.941, 1.762, 20.106], [5.033, 3.642, 18.73], [2.002, 1.648, 19.881], [5.335, 0.869, 17.444], [3.226, 8.492, 21.815], [7.262, 3.924, 17.123], [7.604, 4.334, 19.936], [0.131, 7.125, 16.244], [9.868, 8.576, 23.63], [5.772, 3.587, 20.531], [1.814, 1.497, 23.292], [2.995, 1.455, 21.629], [3.704, 2.447, 14.602], [4.96, 5.647, 20.724], [8.541, 5.028, 18.201], [4.044, 3.274, 21.781], [8.601, 1.313, 21.781], [0.577, 0.05, 19.659], [9.618, 6.884, 18.068], [6.725, 4.648, 22.526], [5.821, 10.348, 20.726], [1.644, 2.968, 15.092], [9.68, 6.926, 21.744], [7.127, 7.638, 23.557], [5.852, 6.512, 22.605], [1.865, 8.53, 16.175], [9.795, 10.067, 21.49], [1.419, 3.448, 21.492], [1.895, 8.543, 23.445], [4.472, 1.22, 19.964], [3.02, 0.96, 16.049], [0.541, 6.818, 23.205], [1.638, 6.707, 21.507], [1.063, 5.614, 15.036], [5.836, 7.203, 19.585], [2.118, 4.954, 19.738], [1.807, 4.923, 23.515], [3.394, 1.387, 18.205], [1.634, 6.539, 17.667], [7.27, 10.315, 13.161], [8.809, 8.886, 18.19], [7.539, 9.002, 19.818], [8.634, 5.135, 21.746], [5.144, 9.151, 18.886], [0.769, 3.367, 19.504], [1.824, 2.665, 17.796], [0.797, 6.622, 19.603], [2.938, 5.068, 21.806], [0.426, 3.28, 23.186], [9.722, 0.137, 18.091], [8.297, 8.435, 22.152], [9.81, 1.315, 23.474], [3.066, 8.109, 17.888], [9.978, 5.059, 19.994], [6.822, 1.776, 20.83], [7.294, 10.228, 22.15], [5.453, 4.982, 17.184], [9.831, 5.106, 23.527], [2.379, 10.158, 18.361], [5.311, 8.283, 21.368], [7.329, 6.787, 21.109], [2.857, 7.935, 19.875], [3.856, 6.659, 22.867], [4.222, 10.416, 22.053], [3.778, 4.011, 16.355], [0.136, 8.588, 19.421], [1.777, 4.256, 16.507], [4.492, 8.994, 16.486], [4.476, 6.613, 18.053], [0.602, 10.165, 23.08], [0.475, 1.124, 15.871], [2.247, 8.586, 12.644], [9.75, 5.746, 12.969], [0.522, 1.68, 12.771], [9.494, 8.758, 16.108], [8.729, 9.824, 14.725], [5.222, 1.161, 14.116], [7.547, 1.632, 17.061], [8.333, 6.189, 14.036], [3.13, 9.699, 13.683], [1.972, 8.581, 9.688], [8.981, 6.06, 15.705], [10.395, 4.161, 17.639], [9.687, 5.601, 10.551], [7.147, 9.566, 17.097], [7.981, 8.018, 13.629], [8.779, 0.979, 15.453], [3.113, 9.72, 15.421]]}, "structure_after_r2SCAN": {"cell_angstrom": [10.5, 10.5, 29.0], "elements": "O O Si Si Si O O O Si O O Si O O Si O Si O Si Si O O O O O Si O Si O O O O Si O Si Si O O Si O O O O Si O O O O O O Si O O Si O O O O O O Si O Si O Si Si O O O Si Si O O O O O O O Hf O O Hf O Hf O Hf Hf O Hf O Hf Hf O O Hf O O O Hf O O O O O O Hf O O Hf O O Hf O O Hf O Hf O Hf O Hf Hf Hf O Hf O Hf O O O Hf O O O O O O O O O Hf O O Hf Ca Ga O O O Ga O Ca Ga O Ca O O Ca O O O Ga", "tags": "111000111001100110111010000111100000001000100111101011110011111010111000221111211121221112211211222122211221112111112111122122111212121122111112111111111111111111", "positions_angstrom": [[5.747, 0.618, 11.315], [9.593, 0.53, 10.95], [0.769, 5.52, 13.276], [5.177, 0.056, 7.108], [10.236, 8.836, 7.494], [8.065, 0.122, 8.808], [6.91, 5.057, 12.959], [1.097, 9.556, 11.524], [7.012, 3.78, 11.733], [1.141, 4.42, 7.888], [4.697, 5.555, 5.928], [1.604, 2.641, 12.165], [5.813, 5.676, 15.261], [2.021, 5.082, 5.523], [1.091, 3.98, 6.322], [1.464, 6.873, 12.85], [6.232, 1.033, 12.843], [6.965, 6.523, 7.071], [8.975, 9.93, 9.948], [4.873, 4.847, 9.75], [1.171, 6.411, 9.602], [5.476, 10.496, 8.671], [8.259, 6.758, 9.458], [4.266, 1.364, 6.709], [8.49, 2.088, 7.079], [3.159, 6.142, 6.054], [2.283, 10.496, 5.738], [4.847, 0.647, 10.018], [1.254, 4.199, 12.422], [3.01, 2.134, 12.686], [5.122, 6.374, 10.242], [9.384, 10.019, 6.698], [2.674, 8.983, 6.252], [4.204, 9.258, 6.829], [2.622, 1.268, 6.722], [8.585, 3.684, 6.735], [8.774, 4.814, 7.915], [2.877, 6.382, 7.641], [2.697, 1.505, 9.73], [6.706, 0.15, 6.502], [2.934, 7.616, 5.37], [1.292, 8.655, 7.083], [10.079, 9.885, 13.56], [8.154, 0.487, 7.23], [1.854, 2.555, 6.143], [8.251, 8.928, 10.98], [3.246, 4.669, 9.549], [4.698, 3.84, 13.713], [5.606, 3.952, 10.898], [9.471, 7.399, 7.302], [5.413, 5.236, 13.782], [7.084, 4.106, 6.144], [6.928, 6.079, 18.092], [0.055, 0.098, 12.197], [4.208, 2.117, 9.597], [5.901, 8.31, 11.824], [10.009, 3.853, 5.889], [5.543, 4.683, 8.292], [3.377, 7.969, 11.24], [8.307, 3.887, 10.897], [7.331, 8.795, 12.295], [4.612, 6.352, 12.92], [5.48, 9.493, 17.265], [2.164, 1.002, 8.281], [4.749, 7.217, 11.556], [2.068, 5.464, 8.704], [1.594, 2.33, 10.533], [3.309, 0.049, 10.285], [6.994, 2.429, 12.645], [8.352, 6.4, 7.934], [6.032, 5.204, 6.818], [10.206, 9.215, 9.075], [9.155, 2.918, 21.847], [1.649, 9.779, 21.228], [9.844, 1.483, 19.983], [4.965, 3.362, 18.572], [1.864, 1.322, 19.724], [5.26, 0.587, 17.35], [3.092, 8.179, 21.676], [7.216, 3.63, 17.005], [7.492, 4.008, 19.813], [0.049, 6.896, 16.134], [9.734, 8.263, 23.491], [5.643, 3.273, 20.393], [1.68, 1.184, 23.153], [2.861, 1.142, 21.49], [3.682, 2.35, 14.534], [4.84, 5.337, 20.585], [8.471, 4.711, 18.11], [3.909, 2.961, 21.643], [8.466, 1.0, 21.642], [0.425, -0.266, 19.514], [9.544, 6.55, 17.939], [6.59, 4.335, 22.387], [5.683, 10.045, 20.598], [1.648, 2.908, 14.945], [9.546, 6.613, 21.606], [6.992, 7.326, 23.418], [5.717, 6.199, 22.466], [1.763, 8.259, 16.041], [9.66, 9.754, 21.352], [1.284, 3.135, 21.353], [1.761, 8.23, 23.307], [4.351, 0.944, 19.846], [2.917, 0.806, 15.933], [0.406, 6.505, 23.066], [1.503, 6.394, 21.368], [1.008, 5.456, 14.914], [5.716, 6.916, 19.464], [2.017, 4.669, 19.615], [1.672, 4.61, 23.376], [3.285, 1.103, 18.077], [1.569, 6.219, 17.512], [7.254, 10.236, 13.112], [8.634, 8.516, 18.097], [7.349, 8.649, 19.698], [8.5, 4.822, 21.608], [5.006, 8.87, 18.743], [0.682, 3.06, 19.368], [1.922, 2.565, 17.73], [0.698, 6.308, 19.467], [2.803, 4.755, 21.667], [0.292, 2.967, 23.047], [9.377, -0.19, 18.152], [8.162, 8.122, 22.013], [9.676, 1.002, 23.335], [2.972, 7.834, 17.754], [9.88, 4.74, 19.868], [6.706, 1.454, 20.654], [7.159, 9.916, 22.011], [5.438, 4.725, 17.067], [9.696, 4.793, 23.388], [2.26, 9.863, 18.208], [5.176, 7.97, 21.229], [7.2, 6.473, 20.982], [2.736, 7.625, 19.732], [3.722, 6.346, 22.728], [4.088, 10.103, 21.914], [3.763, 3.85, 16.179], [0.027, 8.268, 19.265], [1.754, 4.113, 16.459], [4.358, 8.751, 16.339], [4.409, 6.353, 17.896], [0.468, 9.852, 22.941], [0.324, 1.13, 15.168], [2.205, 8.47, 12.591], [9.71, 5.651, 12.828], [0.504, 1.58, 12.771], [9.407, 8.522, 16.04], [8.632, 9.606, 14.725], [5.213, 1.084, 14.064], [7.549, 1.315, 17.18], [8.277, 6.068, 13.889], [3.002, 9.64, 13.626], [1.956, 8.55, 9.654], [8.922, 5.864, 15.53], [10.324, 3.847, 17.498], [9.686, 5.457, 10.45], [7.013, 9.201, 16.942], [7.955, 7.926, 13.539], [8.647, 0.767, 15.428], [2.951, 9.548, 15.37]]}, "run_times": ["melt and quench of 2 cells with the learned potential PET-MAD, 64 runs (162 atoms): 1,924 to 5,153 s each on 4 vCPUs (AMD EPYC, Intel Xeon).", "r²SCAN relaxation, 127 runs (162 atoms): 104 to 951 s each on 16 vCPUs (AMD EPYC, Intel Xeon).", "HSE06 single point, 4 runs (162 atoms): 453 to 1,264 s each on 16 vCPUs (AMD EPYC, Intel Xeon)."]}